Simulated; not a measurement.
{"formula": "IrSn2", "space_group": "Fm-3m", "property": "relaxed structure and ground state", "method": {"name": "OFR2", "program": "VASP 6.6.1", "in_general": "The crystal is relaxed with density functional theory in VASP, a plane-wave PAW code, using OFR2, a meta-GGA functional that takes the density's Laplacian in place of the orbitals' kinetic energy, with spin. DFT starts from a learned potential's guess (PET-MAD or PET-OMat) where that lies near the starting structure, and from the starting structure too where the guess goes far. A few collinear magnetic orders are tried wherever a moment survives, and the relaxation keeps the starting symmetry unless such an order lowers it. All this is at 0 K, for perfectly ordered crystals, without zero-point energy, spin–orbit coupling, a Hubbard U or long-range dispersion forces. VASP gives the energies, forces and stresses, and our own optimiser moves the atoms and the cell, with the stress corrected for the finite cutoff. In our tests 14 of 17 magnets with up to four atoms gave a result, for 4 to 38 core-hours each, and most larger ones hadn't after three hours on 16 CPUs. Its stress missed its energy's slope by enough to move the volumes of elemental H, Mn and Fe by 4 to 5%, and its forces on Zr were noisy by up to 0.08 eV/Å. Two elements that it doesn't take here converged in it to energies that seem too low by over 0.1 eV per atom, and a compound could do the same.", "caveats": ["In our tests this functional took one or more elements, which it isn't run on, to energies that seem too low by over 0.1 eV per atom. A compound could do the same."]}, "values": {"volume_Å3_per_atom": 21.28, "density_g_per_cm3": 11.18, "formation_energy_eV_per_atom": -0.299, "band_gap_eV": 0.0, "magnetic_order": "none"}, "structure": {"cell": {"a": 6.344}, "sites": [["Ir", "4a", 0, 0, 0], ["Sn", "8c", 0.25, 0.25, 0.25]], "relaxed_in": "OFR2", "starting_structure": "a measured one from the Crystallography Open Database", "before_relaxation": {"space_group": "Fm-3m", "cell": {"a": 6.338}, "sites": [["Ir", "4a", 0, 0, 0], ["Sn", "8c", 0.25, 0.25, 0.25]]}}, "measured": ["Measured at an unlisted temperature: a = 6.338 Å (Wyckoff, Crystal Structures, volume 1, 1963; COD 9009019). The relaxed volume is 0.3% larger."], "notes_on_the_results": {"notes": ["Relaxed IrSn₂: space group Fm-3m, 3 atoms in the primitive cell, 21.28 Å³ per atom, 11.18 g/cm³", "Neighbours: Ir has 8 Sn at 2.75 Å [cube]. Sn has 4 Ir at 2.75 Å and 6 Sn at 3.17 Å.", "Formation energy: −0.299 eV per atom, from fcc Ir (space group Fm-3m) and grey Sn (space group Fd-3m).", "Magnetism: no moments. No lower state came from starting with parallel spins.", "Band gap (OFR2): none, so it is a metal. The density of states at the Fermi level, averaged over about 0.1 eV, is 0.47 per eV per atom."]}, "run_times": {"this_calculation": ["VASP, OFR2 single point, 3 runs (3 atoms, light settings): from 27 s (7×7×7 k-mesh) to 43 s (7×7×7 k-mesh, spin-polarised) on 4 vCPUs (Intel Xeon), summing to 1.8 min.", "The learned potential PET-OMat, finite-difference Hessian to precondition DFT's relaxation, 2 runs (3 atoms): 7 to 8 s each on 4 vCPUs (Intel Xeon).", "VASP, OFR2 relaxation (3 atoms, 7×7×7 k-mesh, 3 steps): 73 s on 4 vCPUs (Intel Xeon).", "VASP, OFR2 relaxation (3 atoms, 12×12×12 k-mesh, 3 steps): 1.9 min on 16 vCPUs (Intel Xeon).", "VASP, OFR2 single point with band energies (3 atoms, 9×9×9 k-mesh, bands at 72 k-points): 1.9 min on 4 vCPUs (Intel Xeon).", "Together these used 51 vCPU-minutes."]}}